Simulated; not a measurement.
{"material": "amorphous La₀.₉B₀.₁O₁.₅ on 4H-SiC", "family": "amorphous insulators on GaN and silicon carbide", "design": {"channel": "4H-SiC", "host": "La", "guest": "B", "share": 0.1, "nitrogen": 0}, "what": "one periodic stack of amorphous La₀.₉B₀.₁O₁.₅ and 4H-SiC(0001), with two interfaces", "formula": "La31B3C120H24O63Si120", "method": "Quenched from the melt with the learned potential PET-MAD, and partly relaxed in r²SCAN with the channel's inner planes held. The barriers use this stack's line-up, HSE06 edges for the channel, and dielectric-dependent PBE0 edges for the vibrating glass. The channel is two mirrored halves, whose backs are capped with hydrogen and face each other across a gap.", "check_against_measurements": {"summary": "Barriers for holes were compared with 18 photoemission values from three groups, mostly of simple oxides on GaN. A change of insulator within one group's values was 0.63 eV off, against 1.03 eV for predicting no change, but among the metal oxides alone it was hardly better than predicting no change. Barriers for electrons failed the same check (1.6 eV off, no better than no change), and oxynitrides, the interface's own dipole and the other properties are unchecked.", "properties": {"barrier for holes": {"bar": "missed, with an error in a change of 0.63 eV, where 0.5 was allowed and predicting no change gives 1.03", "least_change_taken_as_resolved": "0.65 eV"}}, "failed": {"barrier for electrons": "an error in a change of 1.63 eV, against a bar of 0.50 and 1.60 for predicting no change"}}, "known_limit": "Against 12 measured cases on GaN and SiC, ten of this method's conduction edges were within about 0.8 eV, as often high as low. MgO's was about 3 eV too low, and that of an oxide of Al and Ti 1.5 eV too high. So a change in the barrier for electrons between insulators was no better than predicting none.", "caveats": ["By our own rule, a cell is partly crystallised if its cations' strongest Bragg peak is over half a perfect crystal's. Glassy ones have 0.15 to 0.4 of it, and some lie between.", "The hybrid's gaps of these glasses can miss those of real films by about 2 eV either way. Silica's is 9.9 eV against a measured 8.9 (Afanas'ev and Stesmans, 2000), and MgO's barriers on GaN are 2.3 eV for holes and 0.1 for electrons, against a measured 1.2 and 2.8 (Supardan and colleagues, 2019)."], "quench_ps": 13.8, "partly_crystallised": false, "strongest_bragg_peak_of_the_cations": 0.476, "barriers_ev": {"electrons": 0.381, "holes": 1.621}, "r2scan_gap_at_one_k_point_ev": 1.736, "largest_force_left_ev_angstrom": 0.233, "structure_from_learned_potential": {"lattice_angstrom": [[9.228, 5.328, 0.0], [-9.228, 5.328, 0.0], [0.0, 0.0, 46.095]], "sites_fractional": [["Si", 0.9954, 0.4958, 0.5947], ["Si", 0.1686, 0.8389, 0.5959], ["Si", 0.0011, 0.9984, 0.589], ["Si", 0.1571, 0.3256, 0.5941], ["Si", 0.3289, 0.6635, 0.5973], ["Si", 0.3305, 0.169, 0.5949], ["Si", 0.4982, 0.4993, 0.5954], ["Si", 0.6702, 0.8303, 0.5955], ["Si", 0.4974, 0.0004, 0.5951], ["Si", 0.6632, 0.3342, 0.5956], ["Si", 0.8355, 0.6669, 0.5956], ["Si", 0.8309, 0.1633, 0.5949], ["C", 0.1648, 0.6673, 0.5823], ["C", 0.3326, 0.0023, 0.5809], ["C", 0.1662, 0.1665, 0.5791], ["C", 0.3285, 0.4969, 0.5821], ["C", 0.4999, 0.831, 0.5827], ["C", 0.498, 0.3336, 0.5811], ["C", 0.6671, 0.6648, 0.5813], ["C", 0.8316, 0.9983, 0.5802], ["C", 0.6656, 0.1668, 0.5816], ["C", 0.831, 0.4991, 0.5811], ["C", 0.0005, 0.8307, 0.5802], ["C", 0.9949, 0.3301, 0.5803], ["Si", 0.1667, 0.667, 0.5408], ["Si", 0.3332, 0.0004, 0.5402], ["Si", 0.167, 0.1668, 0.539], ["Si", 0.3324, 0.4998, 0.5407], ["Si", 0.4997, 0.8325, 0.5409], ["Si", 0.4998, 0.3334, 0.5402], ["Si", 0.6665, 0.6661, 0.5403], ["Si", 0.8328, 0.9997, 0.5394], ["Si", 0.6665, 0.167, 0.5404], ["Si", 0.8326, 0.4998, 0.5403], ["Si", 0.0002, 0.8326, 0.5395], ["Si", 0.9989, 0.3329, 0.5398], ["C", 0.1667, 0.5, 0.5264], ["C", 0.3333, 0.8333, 0.5264], ["C", 0.1667, 1.0, 0.5264], ["C", 0.3333, 0.3333, 0.5264], ["C", 0.5, 0.6667, 0.5264], ["C", 0.5, 0.1667, 0.5264], ["C", 0.6667, 0.5, 0.5264], ["C", 0.8333, 0.8333, 0.5264], ["C", 0.6667, 1.0, 0.5264], ["C", 0.8333, 0.3333, 0.5264], ["C", 0.0, 0.6667, 0.5264], ["C", 0.0, 0.1667, 0.5264], ["Si", 0.1667, 0.5, 0.4853], ["Si", 0.3333, 0.8333, 0.4853], ["Si", 0.1667, 1.0, 0.4853], ["Si", 0.3333, 0.3333, 0.4853], ["Si", 0.5, 0.6667, 0.4853], ["Si", 0.5, 0.1667, 0.4853], ["Si", 0.6667, 0.5, 0.4853], ["Si", 0.8333, 0.8333, 0.4853], ["Si", 0.6667, 1.0, 0.4853], ["Si", 0.8333, 0.3333, 0.4853], ["Si", 0.0, 0.6667, 0.4853], ["Si", 0.0, 0.1667, 0.4853], ["C", 0.1667, 0.6667, 0.4716], ["C", 0.3333, 0.0, 0.4716], ["C", 0.1667, 0.1667, 0.4716], ["C", 0.3333, 0.5, 0.4716], ["C", 0.5, 0.8333, 0.4716], ["C", 0.5, 0.3333, 0.4716], ["C", 0.6667, 0.6667, 0.4716], ["C", 0.8333, 0.0, 0.4716], ["C", 0.6667, 0.1667, 0.4716], ["C", 0.8333, 0.5, 0.4716], ["C", 0.0, 0.8333, 0.4716], ["C", 0.0, 0.3333, 0.4716], ["Si", 0.1667, 0.6667, 0.4306], ["Si", 0.3333, 0.0, 0.4306], ["Si", 0.1667, 0.1667, 0.4306], ["Si", 0.3333, 0.5, 0.4306], ["Si", 0.5, 0.8333, 0.4306], ["Si", 0.5, 0.3333, 0.4306], ["Si", 0.6667, 0.6667, 0.4306], ["Si", 0.8333, 0.0, 0.4306], ["Si", 0.6667, 0.1667, 0.4306], ["Si", 0.8333, 0.5, 0.4306], ["Si", 0.0, 0.8333, 0.4306], ["Si", 0.0, 0.3333, 0.4306], ["C", 1.0, 0.5, 0.4171], ["C", 0.1667, 0.8333, 0.4171], ["C", 0.0, 0.0, 0.4171], ["C", 0.1667, 0.3333, 0.4171], ["C", 0.3333, 0.6667, 0.4171], ["C", 0.3333, 0.1667, 0.4171], ["C", 0.5, 0.5, 0.4171], ["C", 0.6667, 0.8333, 0.4171], ["C", 0.5, 1.0, 0.4171], ["C", 0.6667, 0.3333, 0.4171], ["C", 0.8333, 0.6667, 0.4171], ["C", 0.8333, 0.1667, 0.4171], ["Si", 1.0, 0.5, 0.376], ["Si", 0.1667, 0.8333, 0.376], ["Si", 0.0, 0.0, 0.376], ["Si", 0.1667, 0.3333, 0.376], ["Si", 0.3333, 0.6667, 0.376], ["Si", 0.3333, 0.1667, 0.376], ["Si", 0.5, 0.5, 0.376], ["Si", 0.6667, 0.8333, 0.376], ["Si", 0.5, 1.0, 0.376], ["Si", 0.6667, 0.3333, 0.376], ["Si", 0.8333, 0.6667, 0.376], ["Si", 0.8333, 0.1667, 0.376], ["C", 0.1667, 0.6667, 0.3623], ["C", 0.3333, 0.0, 0.3623], ["C", 0.1667, 0.1667, 0.3623], ["C", 0.3333, 0.5, 0.3623], ["C", 0.5, 0.8333, 0.3623], ["C", 0.5, 0.3333, 0.3623], ["C", 0.6667, 0.6667, 0.3623], ["C", 0.8333, 0.0, 0.3623], ["C", 0.6667, 0.1667, 0.3623], ["C", 0.8333, 0.5, 0.3623], ["C", 0.0, 0.8333, 0.3623], ["C", 0.0, 0.3333, 0.3623], ["H", 0.1667, 0.6667, 0.3391], ["H", 0.3333, 0.0, 0.3391], ["H", 0.1667, 0.1667, 0.3391], ["H", 0.3333, 0.5, 0.3391], ["H", 0.5, 0.8333, 0.3391], ["H", 0.5, 0.3333, 0.3391], ["H", 0.6667, 0.6667, 0.3391], ["H", 0.8333, 0.0, 0.3391], ["H", 0.6667, 0.1667, 0.3391], ["H", 0.8333, 0.5, 0.3391], ["H", 0.0, 0.8333, 0.3391], ["H", 0.0, 0.3333, 0.3391], ["Si", 0.0028, 0.5, 0.9978], ["Si", 0.1712, 0.8365, 0.9997], ["Si", 0.0046, 0.9964, 1.0], ["Si", 0.1663, 0.3301, 0.9986], ["Si", 0.3375, 0.6698, 0.9998], ["Si", 0.3334, 0.1663, 0.0067], ["Si", 0.4958, 0.495, 0.9982], ["Si", 0.6684, 0.8341, 0.9976], ["Si", 0.502, 0.0095, 0.9997], ["Si", 0.6672, 0.3358, 0.0003], ["Si", 0.8382, 0.669, 0.9989], ["Si", 0.8342, 0.1664, 0.9996], ["C", 0.1684, 0.6671, 0.0128], ["C", 0.3348, 0.9997, 0.0154], ["C", 0.1654, 0.1666, 0.0146], ["C", 0.3327, 0.4989, 0.0128], ["C", 0.5039, 0.8393, 0.0125], ["C", 0.5016, 0.3354, 0.0148], ["C", 0.6657, 0.6648, 0.0117], ["C", 0.8357, 0.9988, 0.0126], ["C", 0.6695, 0.1701, 0.0139], ["C", 0.8366, 0.5013, 0.0128], ["C", 0.0031, 0.8322, 0.0142], ["C", 0.0017, 0.3334, 0.0128], ["Si", 0.1664, 0.6663, 0.054], ["Si", 0.3335, 0.9995, 0.0557], ["Si", 0.166, 0.1668, 0.0553], ["Si", 0.3332, 0.4998, 0.0541], ["Si", 0.5011, 0.8346, 0.054], ["Si", 0.5005, 0.3342, 0.0554], ["Si", 0.6663, 0.6664, 0.0536], ["Si", 0.8333, 0.9993, 0.054], ["Si", 0.6674, 0.1672, 0.0546], ["Si", 0.8345, 0.5004, 0.054], ["Si", 0.0002, 0.8327, 0.0546], ["Si", 0.0004, 0.3338, 0.054], ["C", 0.1667, 0.5, 0.0682], ["C", 0.3333, 0.8333, 0.0682], ["C", 0.1667, 1.0, 0.0682], ["C", 0.3333, 0.3333, 0.0682], ["C", 0.5, 0.6667, 0.0682], ["C", 0.5, 0.1667, 0.0682], ["C", 0.6667, 0.5, 0.0682], ["C", 0.8333, 0.8333, 0.0682], ["C", 0.6667, 1.0, 0.0682], ["C", 0.8333, 0.3333, 0.0682], ["C", 0.0, 0.6667, 0.0682], ["C", 0.0, 0.1667, 0.0682], ["Si", 0.1667, 0.5, 0.1092], ["Si", 0.3333, 0.8333, 0.1092], ["Si", 0.1667, 1.0, 0.1092], ["Si", 0.3333, 0.3333, 0.1092], ["Si", 0.5, 0.6667, 0.1092], ["Si", 0.5, 0.1667, 0.1092], ["Si", 0.6667, 0.5, 0.1092], ["Si", 0.8333, 0.8333, 0.1092], ["Si", 0.6667, 1.0, 0.1092], ["Si", 0.8333, 0.3333, 0.1092], ["Si", 0.0, 0.6667, 0.1092], ["Si", 0.0, 0.1667, 0.1092], ["C", 0.1667, 0.6667, 0.1229], ["C", 0.3333, 0.0, 0.1229], ["C", 0.1667, 0.1667, 0.1229], ["C", 0.3333, 0.5, 0.1229], ["C", 0.5, 0.8333, 0.1229], ["C", 0.5, 0.3333, 0.1229], ["C", 0.6667, 0.6667, 0.1229], ["C", 0.8333, 0.0, 0.1229], ["C", 0.6667, 0.1667, 0.1229], ["C", 0.8333, 0.5, 0.1229], ["C", 0.0, 0.8333, 0.1229], ["C", 0.0, 0.3333, 0.1229], ["Si", 0.1667, 0.6667, 0.1639], ["Si", 0.3333, 0.0, 0.1639], ["Si", 0.1667, 0.1667, 0.1639], ["Si", 0.3333, 0.5, 0.1639], ["Si", 0.5, 0.8333, 0.1639], ["Si", 0.5, 0.3333, 0.1639], ["Si", 0.6667, 0.6667, 0.1639], ["Si", 0.8333, 0.0, 0.1639], ["Si", 0.6667, 0.1667, 0.1639], ["Si", 0.8333, 0.5, 0.1639], ["Si", 0.0, 0.8333, 0.1639], ["Si", 0.0, 0.3333, 0.1639], ["C", 1.0, 0.5, 0.1774], ["C", 0.1667, 0.8333, 0.1774], ["C", 0.0, 0.0, 0.1774], ["C", 0.1667, 0.3333, 0.1774], ["C", 0.3333, 0.6667, 0.1774], ["C", 0.3333, 0.1667, 0.1774], ["C", 0.5, 0.5, 0.1774], ["C", 0.6667, 0.8333, 0.1774], ["C", 0.5, 1.0, 0.1774], ["C", 0.6667, 0.3333, 0.1774], ["C", 0.8333, 0.6667, 0.1774], ["C", 0.8333, 0.1667, 0.1774], ["Si", 1.0, 0.5, 0.2185], ["Si", 0.1667, 0.8333, 0.2185], ["Si", 0.0, 0.0, 0.2185], ["Si", 0.1667, 0.3333, 0.2185], ["Si", 0.3333, 0.6667, 0.2185], ["Si", 0.3333, 0.1667, 0.2185], ["Si", 0.5, 0.5, 0.2185], ["Si", 0.6667, 0.8333, 0.2185], ["Si", 0.5, 1.0, 0.2185], ["Si", 0.6667, 0.3333, 0.2185], ["Si", 0.8333, 0.6667, 0.2185], ["Si", 0.8333, 0.1667, 0.2185], ["C", 0.1667, 0.6667, 0.2322], ["C", 0.3333, 0.0, 0.2322], ["C", 0.1667, 0.1667, 0.2322], ["C", 0.3333, 0.5, 0.2322], ["C", 0.5, 0.8333, 0.2322], ["C", 0.5, 0.3333, 0.2322], ["C", 0.6667, 0.6667, 0.2322], ["C", 0.8333, 0.0, 0.2322], ["C", 0.6667, 0.1667, 0.2322], ["C", 0.8333, 0.5, 0.2322], ["C", 0.0, 0.8333, 0.2322], ["C", 0.0, 0.3333, 0.2322], ["H", 0.1667, 0.6667, 0.2554], ["H", 0.3333, 0.0, 0.2554], ["H", 0.1667, 0.1667, 0.2554], ["H", 0.3333, 0.5, 0.2554], ["H", 0.5, 0.8333, 0.2554], ["H", 0.5, 0.3333, 0.2554], ["H", 0.6667, 0.6667, 0.2554], ["H", 0.8333, 0.0, 0.2554], ["H", 0.6667, 0.1667, 0.2554], ["H", 0.8333, 0.5, 0.2554], ["H", 0.0, 0.8333, 0.2554], ["H", 0.0, 0.3333, 0.2554], ["O", 0.1588, 0.0507, 0.7957], ["O", 0.7662, 0.7611, 0.8192], ["O", 0.8515, 0.6798, 0.6306], ["La", 0.0157, 0.2496, 0.7233], ["O", 0.3217, 0.8277, 0.6873], ["O", 0.4803, 0.3368, 0.6886], ["O", 0.7079, 0.0274, 0.7768], ["La", 0.0969, 0.6637, 0.6636], ["O", 0.3161, 0.1766, 0.6297], ["O", 0.1639, 0.3135, 0.9633], ["O", 0.0042, 0.313, 0.907], ["O", 0.9567, 0.0618, 0.8491], ["La", 0.3003, 0.6399, 0.722], ["La", 0.2944, 0.4067, 0.6639], ["O", 0.3559, 0.4513, 0.8034], ["O", 0.858, 0.8543, 0.9069], ["O", 0.202, 0.4205, 0.7493], ["O", 0.3474, 0.674, 0.9646], ["O", 0.1469, 0.5015, 0.8456], ["O", 0.7135, 0.0491, 0.9029], ["O", 0.8143, 0.2946, 0.7375], ["O", 0.9715, 0.266, 0.8019], ["O", 0.8303, 0.1462, 0.6304], ["O", 0.1133, 0.4595, 0.6905], ["La", 0.8868, 0.6357, 0.8275], ["La", 0.9106, 0.014, 0.7938], ["O", 0.8511, 0.6804, 0.9638], ["O", 0.5781, 0.3737, 0.8177], ["O", 0.985, 0.481, 0.6297], ["O", 0.6663, 0.8333, 0.9619], ["O", 0.0967, 0.6832, 0.7368], ["La", 0.5253, 0.5664, 0.8357], ["B", 0.8516, 0.929, 0.7133], ["O", 0.1117, 0.1785, 0.6856], ["O", 0.9199, 0.9714, 0.74], ["O", 0.4902, 0.0025, 0.6301], ["La", 0.8535, 0.531, 0.7354], ["La", 0.5901, 0.0577, 0.7323], ["La", 0.214, 0.8893, 0.7641], ["La", 0.1537, 0.0227, 0.857], ["O", 0.5661, 0.3878, 0.7385], ["La", 0.6813, 0.5955, 0.6672], ["O", 0.4884, 0.1132, 0.78], ["O", 0.4919, 0.7667, 0.8409], ["B", 0.4811, 0.292, 0.7167], ["O", 0.8289, 0.1642, 0.9643], ["O", 0.6974, 0.134, 0.8365], ["O", 0.3225, 0.6602, 0.6328], ["La", 0.9454, 0.0832, 0.9302], ["O", 0.4067, 0.8403, 0.7545], ["O", 0.1922, 0.8588, 0.965], ["O", 0.4722, 0.6371, 0.6885], ["O", 0.6599, 0.3378, 0.631], ["La", 0.3947, 0.2756, 0.78], ["O", 0.7903, 0.0097, 0.7013], ["La", 0.5294, 0.8522, 0.6624], ["O", 0.2188, 0.7597, 0.8045], ["La", 0.4954, 0.8725, 0.9314], ["La", 0.3792, 0.1903, 0.9421], ["O", 0.7028, 0.5611, 0.8713], ["O", 0.481, 0.468, 0.963], ["O", 0.6946, 0.8357, 0.6308], ["O", 0.0548, 0.7842, 0.8627], ["O", 0.2415, 0.7333, 0.91], ["La", 0.7521, 0.2671, 0.7911], ["La", 0.7977, 0.3012, 0.663], ["La", 0.494, 0.9199, 0.8048], ["O", 0.8525, 0.8267, 0.6949], ["B", 0.7921, 0.516, 0.8833], ["La", 0.952, 0.0291, 0.6534], ["La", 0.5638, 0.2208, 0.8587], ["La", 0.2595, 0.7422, 0.8601], ["O", 0.395, 0.1444, 0.7238], ["O", 0.8409, 0.549, 0.911], ["O", 0.1293, 0.292, 0.6285], ["La", 0.7819, 0.3045, 0.9303], ["O", 0.3672, 0.0019, 0.8494], ["O", 0.9049, 0.5167, 0.7879], ["O", 0.194, 0.0689, 0.9075], ["O", 0.4946, 0.0352, 0.9649], ["O", 0.0068, 0.4946, 0.9621], ["La", 0.9514, 0.2802, 0.8567], ["La", 0.0469, 0.7951, 0.9259], ["O", 0.5286, 0.7085, 0.9017], ["O", 0.1697, 0.8555, 0.6311], ["La", 0.7196, 0.8888, 0.8701], ["O", 0.6493, 0.3351, 0.9655], ["O", 0.5496, 0.2462, 0.9084], ["La", 0.162, 0.5033, 0.7942], ["O", 0.8282, 0.4317, 0.8658], ["O", 0.5959, 0.1062, 0.684], ["La", 0.3754, 0.0774, 0.6673], ["O", 0.0271, 0.9974, 0.9653], ["La", 0.6648, 0.6357, 0.93], ["O", 0.5001, 0.5045, 0.6306], ["O", 0.8488, 0.5239, 0.6858], ["La", 0.1949, 0.504, 0.9311]]}, "structure_after_r2scan": {"lattice_angstrom": [[9.228, 5.328, 0.0], [-9.228, 5.328, 0.0], [0.0, 0.0, 46.095]], "sites_fractional": [["Si", 0.9969, 0.4965, 0.5945], ["Si", 0.1702, 0.8402, 0.596], ["Si", 0.0013, 0.9987, 0.5835], ["Si", 0.1582, 0.3275, 0.594], ["Si", 0.3309, 0.664, 0.5972], ["Si", 0.333, 0.1685, 0.5952], ["Si", 0.501, 0.4994, 0.5953], ["Si", 0.6711, 0.8291, 0.5952], ["Si", 0.4981, 0.0002, 0.5951], ["Si", 0.6654, 0.3334, 0.5961], ["Si", 0.8345, 0.6654, 0.5953], ["Si", 0.8323, 0.1653, 0.5949], ["C", 0.1662, 0.6683, 0.5825], ["C", 0.3337, 0.0023, 0.5809], ["C", 0.1675, 0.1667, 0.5794], ["C", 0.3304, 0.4969, 0.5823], ["C", 0.5015, 0.8315, 0.5827], ["C", 0.4997, 0.333, 0.5813], ["C", 0.6677, 0.6646, 0.5809], ["C", 0.8331, 0.999, 0.5803], ["C", 0.6664, 0.1662, 0.5816], ["C", 0.8321, 0.4991, 0.5811], ["C", 0.0009, 0.8315, 0.5804], ["C", 0.9964, 0.331, 0.5802], ["Si", 0.1673, 0.6673, 0.541], ["Si", 0.3339, 0.0004, 0.5403], ["Si", 0.1681, 0.1677, 0.5385], ["Si", 0.3326, 0.5, 0.5408], ["Si", 0.4997, 0.8321, 0.541], ["Si", 0.5005, 0.3331, 0.5405], ["Si", 0.6661, 0.6654, 0.5402], ["Si", 0.8321, 0.9999, 0.5387], ["Si", 0.6668, 0.1674, 0.5406], ["Si", 0.8322, 0.4992, 0.5404], ["Si", 0.0002, 0.8317, 0.5388], ["Si", 0.999, 0.3335, 0.5398], ["C", 0.1667, 0.5, 0.5264], ["C", 0.3333, 0.8333, 0.5264], ["C", 0.1667, 1.0, 0.5264], ["C", 0.3333, 0.3333, 0.5264], ["C", 0.5, 0.6667, 0.5264], ["C", 0.5, 0.1667, 0.5264], ["C", 0.6667, 0.5, 0.5264], ["C", 0.8333, 0.8333, 0.5264], ["C", 0.6667, 1.0, 0.5264], ["C", 0.8333, 0.3333, 0.5264], ["C", 0.0, 0.6667, 0.5264], ["C", 0.0, 0.1667, 0.5264], ["Si", 0.1667, 0.5, 0.4853], ["Si", 0.3333, 0.8333, 0.4853], ["Si", 0.1667, 1.0, 0.4853], ["Si", 0.3333, 0.3333, 0.4853], ["Si", 0.5, 0.6667, 0.4853], ["Si", 0.5, 0.1667, 0.4853], ["Si", 0.6667, 0.5, 0.4853], ["Si", 0.8333, 0.8333, 0.4853], ["Si", 0.6667, 1.0, 0.4853], ["Si", 0.8333, 0.3333, 0.4853], ["Si", 0.0, 0.6667, 0.4853], ["Si", 0.0, 0.1667, 0.4853], ["C", 0.1667, 0.6667, 0.4716], ["C", 0.3333, 0.0, 0.4716], ["C", 0.1667, 0.1667, 0.4716], ["C", 0.3333, 0.5, 0.4716], ["C", 0.5, 0.8333, 0.4716], ["C", 0.5, 0.3333, 0.4716], ["C", 0.6667, 0.6667, 0.4716], ["C", 0.8333, 0.0, 0.4716], ["C", 0.6667, 0.1667, 0.4716], ["C", 0.8333, 0.5, 0.4716], ["C", 0.0, 0.8333, 0.4716], ["C", 0.0, 0.3333, 0.4716], ["Si", 0.1667, 0.6667, 0.4306], ["Si", 0.3333, 0.0, 0.4306], ["Si", 0.1667, 0.1667, 0.4306], ["Si", 0.3333, 0.5, 0.4306], ["Si", 0.5, 0.8333, 0.4306], ["Si", 0.5, 0.3333, 0.4306], ["Si", 0.6667, 0.6667, 0.4306], ["Si", 0.8333, 0.0, 0.4306], ["Si", 0.6667, 0.1667, 0.4306], ["Si", 0.8333, 0.5, 0.4306], ["Si", 0.0, 0.8333, 0.4306], ["Si", 0.0, 0.3333, 0.4306], ["C", 1.0, 0.5, 0.4171], ["C", 0.1667, 0.8333, 0.4171], ["C", 0.0, 0.0, 0.4171], ["C", 0.1667, 0.3333, 0.4171], ["C", 0.3333, 0.6667, 0.4171], ["C", 0.3333, 0.1667, 0.4171], ["C", 0.5, 0.5, 0.4171], ["C", 0.6667, 0.8333, 0.4171], ["C", 0.5, 1.0, 0.4171], ["C", 0.6667, 0.3333, 0.4171], ["C", 0.8333, 0.6667, 0.4171], ["C", 0.8333, 0.1667, 0.4171], ["Si", 1.0, 0.5, 0.376], ["Si", 0.1667, 0.8333, 0.376], ["Si", 0.0, 0.0, 0.376], ["Si", 0.1667, 0.3333, 0.376], ["Si", 0.3333, 0.6667, 0.376], ["Si", 0.3333, 0.1667, 0.376], ["Si", 0.5, 0.5, 0.376], ["Si", 0.6667, 0.8333, 0.376], ["Si", 0.5, 1.0, 0.376], ["Si", 0.6667, 0.3333, 0.376], ["Si", 0.8333, 0.6667, 0.376], ["Si", 0.8333, 0.1667, 0.376], ["C", 0.1667, 0.6667, 0.3623], ["C", 0.3333, 0.0, 0.3623], ["C", 0.1667, 0.1667, 0.3623], ["C", 0.3333, 0.5, 0.3623], ["C", 0.5, 0.8333, 0.3623], ["C", 0.5, 0.3333, 0.3623], ["C", 0.6667, 0.6667, 0.3623], ["C", 0.8333, 0.0, 0.3623], ["C", 0.6667, 0.1667, 0.3623], ["C", 0.8333, 0.5, 0.3623], ["C", 0.0, 0.8333, 0.3623], ["C", 0.0, 0.3333, 0.3623], ["H", 0.1667, 0.6667, 0.3391], ["H", 0.3333, 0.0, 0.3391], ["H", 0.1667, 0.1667, 0.3391], ["H", 0.3333, 0.5, 0.3391], ["H", 0.5, 0.8333, 0.3391], ["H", 0.5, 0.3333, 0.3391], ["H", 0.6667, 0.6667, 0.3391], ["H", 0.8333, 0.0, 0.3391], ["H", 0.6667, 0.1667, 0.3391], ["H", 0.8333, 0.5, 0.3391], ["H", 0.0, 0.8333, 0.3391], ["H", 0.0, 0.3333, 0.3391], ["Si", 0.0016, 0.5007, 0.9973], ["Si", 0.1693, 0.8358, 0.0005], ["Si", 0.0003, 0.9935, 0.0007], ["Si", 0.1654, 0.3319, 0.9983], ["Si", 0.3349, 0.669, 0.9997], ["Si", 0.3317, 0.1662, 0.0113], ["Si", 0.4949, 0.496, 0.9982], ["Si", 0.6661, 0.8333, 0.9973], ["Si", 0.5029, 0.007, 0.9997], ["Si", 0.6672, 0.3336, 0.0002], ["Si", 0.8345, 0.667, 0.9994], ["Si", 0.8339, 0.167, 0.9997], ["C", 0.167, 0.667, 0.0129], ["C", 0.3351, 0.0008, 0.0152], ["C", 0.1643, 0.1662, 0.0142], ["C", 0.3319, 0.4991, 0.0128], ["C", 0.5019, 0.8373, 0.0126], ["C", 0.5001, 0.3342, 0.0144], ["C", 0.6642, 0.6648, 0.0119], ["C", 0.8336, 0.9985, 0.0127], ["C", 0.6687, 0.1686, 0.014], ["C", 0.8346, 0.5001, 0.0127], ["C", 0.0007, 0.8304, 0.0146], ["C", 0.0012, 0.3343, 0.0127], ["Si", 0.1656, 0.6657, 0.054], ["Si", 0.3337, 0.9989, 0.0561], ["Si", 0.1649, 0.1668, 0.0558], ["Si", 0.3329, 0.5002, 0.0539], ["Si", 0.5012, 0.8344, 0.0538], ["Si", 0.5011, 0.3347, 0.0558], ["Si", 0.6657, 0.6667, 0.0535], ["Si", 0.8324, 0.9987, 0.0539], ["Si", 0.6677, 0.1669, 0.0545], ["Si", 0.8345, 0.4999, 0.0539], ["Si", 0.9992, 0.8317, 0.0547], ["Si", 0.0004, 0.3344, 0.0538], ["C", 0.1667, 0.5, 0.0682], ["C", 0.3333, 0.8333, 0.0682], ["C", 0.1667, 1.0, 0.0682], ["C", 0.3333, 0.3333, 0.0682], ["C", 0.5, 0.6667, 0.0682], ["C", 0.5, 0.1667, 0.0682], ["C", 0.6667, 0.5, 0.0682], ["C", 0.8333, 0.8333, 0.0682], ["C", 0.6667, 1.0, 0.0682], ["C", 0.8333, 0.3333, 0.0682], ["C", 0.0, 0.6667, 0.0682], ["C", 0.0, 0.1667, 0.0682], ["Si", 0.1667, 0.5, 0.1092], ["Si", 0.3333, 0.8333, 0.1092], ["Si", 0.1667, 1.0, 0.1092], ["Si", 0.3333, 0.3333, 0.1092], ["Si", 0.5, 0.6667, 0.1092], ["Si", 0.5, 0.1667, 0.1092], ["Si", 0.6667, 0.5, 0.1092], ["Si", 0.8333, 0.8333, 0.1092], ["Si", 0.6667, 1.0, 0.1092], ["Si", 0.8333, 0.3333, 0.1092], ["Si", 0.0, 0.6667, 0.1092], ["Si", 0.0, 0.1667, 0.1092], ["C", 0.1667, 0.6667, 0.1229], ["C", 0.3333, 0.0, 0.1229], ["C", 0.1667, 0.1667, 0.1229], ["C", 0.3333, 0.5, 0.1229], ["C", 0.5, 0.8333, 0.1229], ["C", 0.5, 0.3333, 0.1229], ["C", 0.6667, 0.6667, 0.1229], ["C", 0.8333, 0.0, 0.1229], ["C", 0.6667, 0.1667, 0.1229], ["C", 0.8333, 0.5, 0.1229], ["C", 0.0, 0.8333, 0.1229], ["C", 0.0, 0.3333, 0.1229], ["Si", 0.1667, 0.6667, 0.1639], ["Si", 0.3333, 0.0, 0.1639], ["Si", 0.1667, 0.1667, 0.1639], ["Si", 0.3333, 0.5, 0.1639], ["Si", 0.5, 0.8333, 0.1639], ["Si", 0.5, 0.3333, 0.1639], ["Si", 0.6667, 0.6667, 0.1639], ["Si", 0.8333, 0.0, 0.1639], ["Si", 0.6667, 0.1667, 0.1639], ["Si", 0.8333, 0.5, 0.1639], ["Si", 0.0, 0.8333, 0.1639], ["Si", 0.0, 0.3333, 0.1639], ["C", 1.0, 0.5, 0.1774], ["C", 0.1667, 0.8333, 0.1774], ["C", 0.0, 0.0, 0.1774], ["C", 0.1667, 0.3333, 0.1774], ["C", 0.3333, 0.6667, 0.1774], ["C", 0.3333, 0.1667, 0.1774], ["C", 0.5, 0.5, 0.1774], ["C", 0.6667, 0.8333, 0.1774], ["C", 0.5, 1.0, 0.1774], ["C", 0.6667, 0.3333, 0.1774], ["C", 0.8333, 0.6667, 0.1774], ["C", 0.8333, 0.1667, 0.1774], ["Si", 1.0, 0.5, 0.2185], ["Si", 0.1667, 0.8333, 0.2185], ["Si", 0.0, 0.0, 0.2185], ["Si", 0.1667, 0.3333, 0.2185], ["Si", 0.3333, 0.6667, 0.2185], ["Si", 0.3333, 0.1667, 0.2185], ["Si", 0.5, 0.5, 0.2185], ["Si", 0.6667, 0.8333, 0.2185], ["Si", 0.5, 1.0, 0.2185], ["Si", 0.6667, 0.3333, 0.2185], ["Si", 0.8333, 0.6667, 0.2185], ["Si", 0.8333, 0.1667, 0.2185], ["C", 0.1667, 0.6667, 0.2322], ["C", 0.3333, 0.0, 0.2322], ["C", 0.1667, 0.1667, 0.2322], ["C", 0.3333, 0.5, 0.2322], ["C", 0.5, 0.8333, 0.2322], ["C", 0.5, 0.3333, 0.2322], ["C", 0.6667, 0.6667, 0.2322], ["C", 0.8333, 0.0, 0.2322], ["C", 0.6667, 0.1667, 0.2322], ["C", 0.8333, 0.5, 0.2322], ["C", 0.0, 0.8333, 0.2322], ["C", 0.0, 0.3333, 0.2322], ["H", 0.1667, 0.6667, 0.2554], ["H", 0.3333, 0.0, 0.2554], ["H", 0.1667, 0.1667, 0.2554], ["H", 0.3333, 0.5, 0.2554], ["H", 0.5, 0.8333, 0.2554], ["H", 0.5, 0.3333, 0.2554], ["H", 0.6667, 0.6667, 0.2554], ["H", 0.8333, 0.0, 0.2554], ["H", 0.6667, 0.1667, 0.2554], ["H", 0.8333, 0.5, 0.2554], ["H", 0.0, 0.8333, 0.2554], ["H", 0.0, 0.3333, 0.2554], ["O", 0.1907, 0.0868, 0.786], ["O", 0.716, 0.7716, 0.824], ["O", 0.8541, 0.6814, 0.6301], ["La", 0.0367, 0.2521, 0.7227], ["O", 0.3303, 0.8306, 0.687], ["O", 0.4957, 0.3422, 0.6898], ["O", 0.7509, 0.0465, 0.7748], ["La", 0.1143, 0.667, 0.6624], ["O", 0.3153, 0.1755, 0.63], ["O", 0.162, 0.3149, 0.9631], ["O", 0.0035, 0.3097, 0.9059], ["O", 0.9678, 0.0866, 0.8474], ["La", 0.3227, 0.6412, 0.7215], ["La", 0.3063, 0.4074, 0.6627], ["O", 0.3866, 0.4894, 0.8049], ["O", 0.8627, 0.8639, 0.9026], ["O", 0.2297, 0.4163, 0.7498], ["O", 0.3412, 0.6736, 0.9645], ["O", 0.1949, 0.5063, 0.8479], ["O", 0.6985, 0.0451, 0.9055], ["O", 0.84, 0.305, 0.7366], ["O", 0.9903, 0.2869, 0.8023], ["O", 0.8327, 0.1461, 0.6303], ["O", 0.1305, 0.4586, 0.6904], ["La", 0.8025, 0.6059, 0.8262], ["La", 0.9549, 0.052, 0.7926], ["O", 0.8429, 0.676, 0.9643], ["O", 0.5903, 0.3564, 0.817], ["O", 0.9897, 0.4814, 0.6295], ["O", 0.6617, 0.8315, 0.9614], ["O", 0.1315, 0.6795, 0.7434], ["La", 0.4517, 0.5651, 0.8514], ["B", 0.8692, 0.941, 0.7107], ["O", 0.1298, 0.1751, 0.684], ["O", 0.9321, 0.9794, 0.7376], ["O", 0.4876, 0.9996, 0.63], ["La", 0.8841, 0.5413, 0.7367], ["La", 0.6166, 0.0689, 0.7314], ["La", 0.261, 0.9115, 0.7663], ["La", 0.107, 0.9936, 0.8668], ["O", 0.589, 0.3893, 0.7395], ["La", 0.6937, 0.6002, 0.6677], ["O", 0.503, 0.0853, 0.7815], ["O", 0.481, 0.7928, 0.8494], ["B", 0.5017, 0.2955, 0.7176], ["O", 0.8294, 0.1667, 0.9645], ["O", 0.7054, 0.1211, 0.8372], ["O", 0.3265, 0.6611, 0.6327], ["La", 0.9443, 0.0807, 0.9314], ["O", 0.4579, 0.8388, 0.7509], ["O", 0.1949, 0.8637, 0.9661], ["O", 0.4885, 0.6414, 0.6868], ["O", 0.6656, 0.3346, 0.6314], ["La", 0.4133, 0.3074, 0.7806], ["O", 0.8175, 0.0291, 0.6976], ["La", 0.5425, 0.8602, 0.6618], ["O", 0.2782, 0.7697, 0.8031], ["La", 0.4818, 0.8635, 0.9297], ["La", 0.3813, 0.1777, 0.9437], ["O", 0.6619, 0.5321, 0.8742], ["O", 0.4826, 0.4682, 0.9631], ["O", 0.7015, 0.8375, 0.6302], ["O", 0.0147, 0.7584, 0.8529], ["O", 0.2238, 0.7322, 0.9086], ["La", 0.7537, 0.2651, 0.7918], ["La", 0.8119, 0.3076, 0.6637], ["La", 0.542, 0.8819, 0.7999], ["O", 0.8654, 0.8369, 0.6923], ["B", 0.7647, 0.4991, 0.8844], ["La", 0.9686, 0.035, 0.652], ["La", 0.5491, 0.1938, 0.8575], ["La", 0.2364, 0.752, 0.8557], ["O", 0.4182, 0.1472, 0.7241], ["O", 0.8229, 0.5413, 0.9114], ["O", 0.1319, 0.2921, 0.6283], ["La", 0.775, 0.2953, 0.9293], ["O", 0.3227, 0.0067, 0.8548], ["O", 0.8937, 0.5223, 0.7897], ["O", 0.1808, 0.0641, 0.9139], ["O", 0.494, 0.0271, 0.9647], ["O", 0.0071, 0.5019, 0.9616], ["La", 0.9664, 0.3063, 0.8558], ["La", 0.0372, 0.7749, 0.9299], ["O", 0.4711, 0.6497, 0.9045], ["O", 0.1678, 0.8586, 0.6311], ["La", 0.7275, 0.9222, 0.8664], ["O", 0.6474, 0.3291, 0.9654], ["O", 0.5329, 0.2235, 0.9086], ["La", 0.1821, 0.5143, 0.7915], ["O", 0.8055, 0.4173, 0.8672], ["O", 0.6068, 0.1088, 0.6829], ["La", 0.3847, 0.0823, 0.6679], ["O", 0.0177, 0.9889, 0.9662], ["La", 0.6559, 0.6337, 0.9293], ["O", 0.5088, 0.5063, 0.6304], ["O", 0.87, 0.5353, 0.6865], ["La", 0.2, 0.5054, 0.9296]]}, "definitions": "The barrier for holes is the channel's valence edge less the insulator's, and that for electrons is the insulator's conduction edge less the channel's. By our own rule, the glass's valence edge passes over one filled level for every 20 anions, which in oxides usually puts it 0.2 to 0.7 eV under the highest, and with nitrogen can put it further. Its conduction edge passes over up to as many empty levels that are spread over fewer than ten atoms.", "run_times": ["r²SCAN and HSE06 on the channel's crystal (8 atoms): 8 s on 16 vCPUs (Intel Xeon).", "melt, quench and vibrations of the glass with PET-MAD, 6 runs (95 atoms): 831 to 1,087 s each on 4 vCPUs (Intel Xeon).", "r²SCAN relaxation of the glass in the DFT code, 6 runs (95 atoms): 222 to 723 s each on 16 vCPUs (AMD EPYC, Intel Xeon).", "levels of the glass in the DFT code, once with HSE06 and twice with dielectric-dependent PBE0, 6 runs (95 atoms): 248 to 465 s each on 16 vCPUs (AMD EPYC, Intel Xeon).", "melt and quench of the insulator on the channel with PET-MAD, 10 runs (265 atoms): 661 to 1,775 s each on 16 vCPUs (AMD EPYC, Intel Xeon).", "r²SCAN relaxation of the stack in the DFT code, 10 runs (361 atoms): 255 to 713 s each on 16 vCPUs (AMD EPYC, Intel Xeon)."]}